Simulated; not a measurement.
{"formula": "TiGeSi", "space_group": "Fdd2", "property": "optical response and colour of a metal", "method": {"name": "r²SCAN", "program": "dft", "known_error": "In our tests on 21 metals, its reflectance near 633 nm missed the measured one by 4 percentage points in the median, but by 19 to 28 in copper, TiN and AuAl₂, and in an earlier test by 38 in VN."}, "notes": ["The spectrum is that of independent particles, without local fields or spin–orbit coupling. The free electrons' damping isn't calculated, but taken as 0.1 eV. The transitions between bands are smeared by 0.1 eV, and their lifetimes, which would smooth peaks and dips, are left out.", "A reflectance is a flat surface's at normal incidence, and the colour is that of its mirror reflection in daylight. They and ε are means over polarisations. The film is free-standing and has that mean ε, and the sunlight is AM1.5G. The sphere is far smaller than the wavelength, and a value for a range is a mean over photon energy.", "The lowest plasmon is taken as the first energy at which ε₁ rises through zero with an ε₂ under 2, or under 5 if that zero is sharp. The strongest peak of energy loss can lie far higher. Over 8 eV ε₁ often grazes zero, so the plasmon can be many eV wide, and another zero could have counted. Its energy hasn't been tested against measurement."], "structure": {"cell": {"a": 4.905, "b": 8.64, "c": 8.43}, "sites": [["Ti", "8a", 0, 0, 0], ["Ge", "8a", 0, 0, 0.337], ["Si", "8a", 0, 0, 0.6669]], "relaxed_in": "r²SCAN", "starting_structure": "a calculated one from the Alexandria database"}, "values": {"unscreened_plasma_energy_of_free_electrons_eV": 5.17, "least_unscreened_plasma_energy_over_polarisations_eV": 4.97, "polarisation_of_plasmon_and_onset": "none, as they are those of the mean ε", "lowest_plasmon_eV": 18.88, "interband_onset_eV": null, "reflectance_percent": {"450 nm": 49, "550 nm": 50, "633 nm": 51, "650 nm": 51}, "permittivity_at_633_nm": {"ε1": 7.0, "ε2": 21}, "interband_ε2": {"0.5 eV": 24, "0.75 eV": 29, "1 eV": 27, "1.25 eV": 26, "1.5 eV": 23, "2 eV": 21, "3 eV": 21, "5 eV": 18}, "colour_CIELAB": {"L*": 76, "a*": 1, "b*": 0, "C*": 2}, "sunlight_absorbed_by_an_opaque_piece_percent": 45, "daylight_through_a_10_nm_film_percent": 22, "width_of_hyperbolic_range_eV": 0.0, "absorption_of_a_small_sphere_in_water_um2_per_um3": {"400 to 700 nm": 10, "700 to 1350 nm": 5.3}, "mean_interband_ε2_from_800_to_2500_nm": 26}, "ground_state": {"method": "r²SCAN", "program": "dft", "energy_above_hull_meV_per_atom": 97, "magnetic_order": "none"}, "notes_on_the_results": {"notes": ["The free electrons' plasma energy is 5.17 eV (5.3 along a, 5.0 along b and 5.2 along c). The mean ε₁ first rises through zero at 1.11 eV, but with an ε₂ of 27 that is too damped to count as a plasmon. The lowest zero that is sharp, or has little loss, is the plasmon at 18.88 eV.", "Up to 8 eV, the mean ε₂ of the transitions between bands has local peaks of 32 at 0.8 eV and 22 at 3.0 eV. It is already over 1 at 0.3 eV, the lowest energy that is looked at, so no onset is given. A clear window, in which it stays under 1 just above the plasmon, is looked for only where the plasmon lies under 5 eV.", "At 633 nm, depending on the polarisation, it reflects 49% along a, 48% along b and 54% along c, a contrast of 7 points by the unrounded values.", "The absorption of a small sphere of it in water has no strong, clear peak between 0.5 and 5 eV, but rises to 28 μm² per μm³ by 5 eV. The sphere's plasmon needs ε₁ near −3.5 and a small ε₂.", "From 3.93 eV to 5.24 eV, ε₁ is negative for one polarisation and positive for another, and that is the widest of several such stretches. But to count as hyperbolic it has to be larger in size than ε₂ in both, and no such range is 0.05 eV wide. Within that stretch it comes nearest at 4.75 eV, where ε is 0.71 + 19i along a, −5.4 + 22i along b and 4.4 + 19i along c.", "The remaining notes are on the crystal's structure and ground state.", "Another structure of this formula, one from Alexandria in space group Cmcm, lies 42 meV per atom below the crystal."]}, "run_times": {"this_property": ["r²SCAN single point with independent-particle optics (6 atoms, 9×9×9 k-mesh, 38 empty bands): 9.6 min on 4 vCPUs (AMD EPYC)."]}}